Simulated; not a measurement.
{"molecule": "SnEt4", "what": "How tetraethyltin ionises, takes up an electron and breaks into ions, in the gas", "formula": "C8H20Sn", "ligands": {"Et": "ethyl"}, "about": "Each species is calculated as one molecule in vacuum, in its lowest form found. Molecules are chosen to fill series, and some have never been made.", "series": ["The ions of MEt4, in the gas", "The ions of SnEt3X, in the gas", "The ions of SnX4, in the gas", "The ions of SnH₄₋ₙEtₙ, in the gas", "The ions of SnMe₄₋ₙEtₙ, in the gas", "The ions of SnEtₙ, in the gas", "The ions of SnEt₄₋ₙClₙ, in the gas", "Ions by the loss of Et from MEt4, in the gas", "Ions by the loss of Et from SnEt3X, in the gas", "Ions by the loss of X from SnEt3X, in the gas", "Ions by the loss of X from SnX4, in the gas", "Ions by the loss of Et from SnH₄₋ₙEtₙ, in the gas", "Ions by the loss of Et from SnEtₙ, in the gas", "Ions by the loss of Et from SnEt₄₋ₙClₙ, in the gas"], "method": {"program": "PySCF 2.15.1, with density fitting. Our own code converges most of its orbitals, by direct minimisation, moves the atoms, and does some of its sums in a faster order.", "structures": "Relaxed in ωB97X-D3(BJ) and def2-TZVP (def2-SVP on C and H past 12 atoms), with core potentials beyond Kr, and with diffuse s and p functions for an anion. Differences of its forces gave the harmonic vibrations. Hirshfeld's charges and spins rest on spherical, spin-restricted Hartree–Fock atoms in their ground configurations, with fractional fillings.", "search": "A neutral's shapes, conformers and spins were searched with the learned potential OrbMol-v2, and then with DFT. Each ion was relaxed in its likely spins, first in def2-SVP, from the neutral's structure, from forms that the potential proposed and, with up to 8 atoms, from stretched and bent ones. It's the lowest form that any start reached, even if its bonds changed. Other isomers weren't searched for, and may lie lower.", "energies": "Differences of single points on those structures, with all electrons and scalar relativity (X2C), in x2c-TZVPPall with diffuse s, p and d functions (on H, x2c-TZVPall with a diffuse s). Each electronic state is the lowest found in ωB97X-D3(BJ), and the other methods start from it. Open shells are unrestricted, and so is a singlet where that was found to lower it. The main method is ωB97M-V, whose VV10 term is added after convergence, and B2GP-PLYP is a double hybrid. Each species has the spin that is lowest in ωB97M-V, unless all three other functionals put another lower. PBE0, and r²SCAN more so, tend to spread a hole or an extra electron too widely, which makes such ions too stable. An anion counts only if it holds its electron, in ωB97M-V and at its own structure, since the energy of one that doesn't depends on the basis.", "CCSD(T)": "On BHandHLYP's determinant of the same state, in x2c-QZVPPall with diffuse s to f functions (on H, x2c-TZVPPall with diffuse s and p). The empty orbitals are cut to the natural ones with fillings over about 10⁻⁴, and MP2 adds the rest. The valence is correlated, with the outer core of groups 1 to 12 and the filled d shell of groups 13 and 14. It isn't extrapolated to a complete basis.", "shared_terms": "Every method's value includes the same spin–orbit shift, from two-component X2C with Boettger's screening, in a split-valence basis, with 30% exact and 70% non-collinear Slater exchange, whose spin part is scaled where a transition metal's spin would otherwise change. In tests that scaling itself lowered a state by up to 0.14 eV (2% of an ionisation energy), and which states had it isn't recorded. The shift can also miss much of a degenerate level's lowering, which matters most in small radicals of heavy metals. Adiabatic values and thresholds are for 0 K, with the same unscaled zero-point energies. Vertical ones have none. An affinity is positive where the anion lies below the neutral.", "neutrals_whose_search_was_refined_in_PBE0-D3(BJ)_in_dft": ["SnEt4", "SnEt3", "C2H5"]}, "checks_against_measurements": ["On 58 measured vertical ionisation energies of main-group molecules (all closed-shell, and mostly halides, hydrides and organics), ωB97M-V is off by a mean of 0.14 eV (1.3%), which passes the limit of 3% that was set beforehand, as do its trends. It had no case like this one, so this counts as unchecked.", "On 34 measured adiabatic ionisation energies of main-group molecules (mostly small hydrides, halides and alkyls, and none of Ga, In, Sn or Zn), ωB97M-V is off by a mean of 0.16 eV (1.6%), which passes the limit of 3% that was set beforehand, as do its trends. It had no case like this one, so this counts as unchecked.", "On 16 measured thresholds of dissociative ionisation (of halomethanes, three hydrides and three carbonyls), ωB97M-V is off by a mean of 0.25 eV (2.1%), which passes the limit of 3% that was set beforehand, as do its trends. It had no case like this one, so this counts as unchecked.", "Vertical affinities and the other thresholds have no check of their own."], "check_of_the_search": "120 of these molecules, of up to 25 atoms, were drawn at random and calculated again from other starts, with twice the search. Of 63 main-group ones, 59 kept their ionisation energies and adiabatic affinity within 0.05 eV (about 0.5% of an ionisation energy), and in 1 a value changed by over 0.2 eV or only one search found the ion. Of 57 with a transition metal, 54 kept their ionisation energies and adiabatic affinity within 0.05 eV (about 0.5% of an ionisation energy), and in none a value changed by over 0.2 eV or only one search found the ion.", "check_in_a_second_code": "Psi4 1.11 repeated ωB97M-V's single points for 56 small molecules drawn at random, from its own first guess and with no search for the electronic state. Of 99 adiabatic ionisation energies and affinities, 88 agree within 0.02 eV (about 0.2% of an ionisation energy, or 1% of an affinity), and 9 differ by over 0.1 eV. In 8 of those Psi4's total energies are the higher, as they would be if it stopped in a higher state. The median difference is 0.3 meV. ", "ionisation": {"vertical_ionisation_energy": {"eV": {"ωB97M-V": 8.86, "PBE0-D3(BJ)": 8.5, "r²SCAN-D4": 8.25, "B2GP-PLYP-D3(BJ)": 8.75}, "agreement": "They agree on its sign, and span 0.61 eV (7% of ωB97M-V's).", "no_value": {"CCSD(T)": "Its run crashed, or ran out of time or memory."}, "of_which_eV": {"spin–orbit": -0.07}}, "adiabatic_ionisation_energy": {"eV": {"ωB97M-V": 7.95, "PBE0-D3(BJ)": 7.77, "r²SCAN-D4": 7.65, "B2GP-PLYP-D3(BJ)": 7.9}, "agreement": "They agree on its sign, and span 0.30 eV (4% of ωB97M-V's).", "no_value": {"CCSD(T)": "Its run crashed, or ran out of time or memory."}, "of_which_eV": {"zero-point": -0.05, "spin–orbit": 0.0}}, "the_ion's_relaxation_from_the_neutral's_structure_in_ωB97M-V_eV": -0.93, "the_orbital_that_is_emptied_in_ωB97M-V": {"percent_on": {"C 2p": 65, "Sn 5p": 18, "H 1s": 13}, "rms_radius_Å": 2.3, "without_that_electron_it_is_a": "doublet"}}, "attachment": {"notes": ["At the neutral's structure, SnEt4⁻ isn't bound in these calculations, so no vertical affinity is given.", "No form of SnEt4⁻ was found that holds its electron and lies less than 1 eV above SnEt4, in ωB97X-D3(BJ) and without zero-point energy."]}, "breaking": {"a_threshold_is": "The least energy that an electron has to bring, for two parts at rest in their lowest forms. An ion can appear later than that, since no barrier or rate of breaking is calculated, and attachment happens only at the molecule's resonances, which aren't calculated either. A negative threshold means that the step gives out energy. To break a bond into neutrals or an ion pair, an electron usually has to excite the molecule first, which can take several eV more than the energy given. Only the breaks that are listed were calculated, and another, such as one within a ligand or the loss of H2 or HX, may need less.", "breaks": [{"parts": [{"species": "SnEt3", "name": "triethyltin", "spins": {"SnEt3": "doublet", "SnEt3⁺": "singlet", "SnEt3⁻": "singlet"}, "in_ωB97M-V_eV": {"adiabatic ionisation energy": 6.11, "adiabatic electron affinity": 1.61}}, {"species": "C2H5", "name": "ethyl radical", "spins": {"C2H5": "doublet", "C2H5⁺": "singlet", "C2H5⁻": "singlet"}, "in_ωB97M-V_eV": {"adiabatic ionisation energy": 7.99, "adiabatic electron affinity": -0.24}}], "thresholds": [{"bond dissociation energy at 0 K": "SnEt4 → SnEt3 + C2H5", "eV": {"ωB97M-V": 2.77, "PBE0-D3(BJ)": 2.64, "r²SCAN-D4": 2.43, "B2GP-PLYP-D3(BJ)": 2.73, "CCSD(T)": 2.82}, "agreement": "They agree on its sign, and span 0.39 eV (14% of ωB97M-V's).", "of_which_eV": {"zero-point": -0.17, "spin–orbit": 0.0}}, {"dissociative ionisation": "e⁻ + SnEt4 → SnEt3⁺ + C2H5 + 2 e⁻", "eV": {"ωB97M-V": 8.88, "PBE0-D3(BJ)": 8.72, "r²SCAN-D4": 8.61, "B2GP-PLYP-D3(BJ)": 8.81, "CCSD(T)": 8.98}, "agreement": "They agree on its sign, and span 0.37 eV (4% of ωB97M-V's).", "of_which_eV": {"zero-point": -0.16, "spin–orbit": 0.0}, "dissociation_energy_of_SnEt4⁺_into_these_in_ωB97M-V_eV": 0.93}, {"dissociative ionisation": "e⁻ + SnEt4 → SnEt3 + C2H5⁺ + 2 e⁻", "eV": {"ωB97M-V": 10.76, "PBE0-D3(BJ)": 10.81, "r²SCAN-D4": 10.71, "B2GP-PLYP-D3(BJ)": 10.82, "CCSD(T)": 10.91}, "agreement": "They agree on its sign, and span 0.20 eV (2% of ωB97M-V's).", "of_which_eV": {"zero-point": -0.13, "spin–orbit": 0.0}, "dissociation_energy_of_SnEt4⁺_into_these_in_ωB97M-V_eV": 2.82}, {"dissociative attachment": "e⁻ + SnEt4 → SnEt3⁻ + C2H5", "eV": {"ωB97M-V": 1.15, "PBE0-D3(BJ)": 1.13, "r²SCAN-D4": 0.87, "B2GP-PLYP-D3(BJ)": 1.13, "CCSD(T)": 1.14}, "agreement": "They agree on its sign, and span 0.28 eV (24% of ωB97M-V's).", "of_which_eV": {"zero-point": -0.25, "spin–orbit": 0.0}}, {"dissociative attachment": "e⁻ + SnEt4 → SnEt3 + C2H5⁻", "eV": {"ωB97M-V": 3.01, "PBE0-D3(BJ)": 3.03, "r²SCAN-D4": 2.87, "B2GP-PLYP-D3(BJ)": 3.07, "CCSD(T)": 3.04}, "agreement": "They agree on its sign, and span 0.20 eV (7% of ωB97M-V's).", "of_which_eV": {"zero-point": -0.21, "spin–orbit": 0.0}}, {"ion pair": "e⁻ + SnEt4 → SnEt3⁺ + C2H5⁻ + e⁻", "eV": {"ωB97M-V": 9.12, "PBE0-D3(BJ)": 9.11, "r²SCAN-D4": 9.05, "B2GP-PLYP-D3(BJ)": 9.15, "CCSD(T)": 9.21}, "agreement": "They agree on its sign, and span 0.16 eV (2% of ωB97M-V's).", "of_which_eV": {"zero-point": -0.2, "spin–orbit": 0.0}}]}], "notes": ["In ωB97M-V the lowest dissociative ionisation here is e⁻ + SnEt4 → SnEt3⁺ + C2H5 + 2 e⁻, at 8.88 eV. It's the lowest in the other methods too.", "In ωB97M-V the lowest dissociative attachment here is e⁻ + SnEt4 → SnEt3⁻ + C2H5, at 1.15 eV. It's the lowest in the other methods too."]}, "structures": [{"species": "SnEt4", "spin": "singlet", "in_ωB97X-D3(BJ)": {"parts": [{"part": "Sn", "count": 1, "Hirshfeld_charge_e": 0.48}, {"part": "Et", "count": 4, "distances_Å": {"Sn–C": 2.143}, "Hirshfeld_charge_e": -0.12}], "angles_degrees": {"C–Sn–C": [108, 109, 111]}, "zero_point_energy_eV": 7.111, "atoms_Å": "Sn 0.000 0.000 0.000; C -1.054 2.871 -0.142; C -1.414 1.529 0.502; H -0.060 3.221 0.184; H -1.778 3.666 0.108; H -1.022 2.795 -1.242; H -2.416 1.200 0.182; H -1.457 1.622 1.600; C -1.343 -0.356 -2.732; C 0.057 -0.177 -2.135; H -1.839 -1.258 -2.334; H -1.995 0.500 -2.493; H -1.321 -0.454 -3.830; H 0.706 -1.028 -2.400; H 0.544 0.722 -2.549; C 0.532 -2.945 0.665; C -0.559 -1.885 0.852; H 1.477 -2.638 1.143; H 0.752 -3.114 -0.403; H 0.248 -3.919 1.097; H -0.777 -1.736 1.922; H -1.504 -2.213 0.389; C 1.904 0.625 2.316; C 1.917 0.545 0.786; H 1.623 -0.342 2.767; H 2.888 0.904 2.730; H 1.176 1.371 2.675; H 2.215 1.512 0.348; H 2.661 -0.191 0.440"}}, {"species": "SnEt4⁺", "spin": "doublet", "⟨S²⟩_in_ωB97M-V": 0.75, "starts_relaxed": {"by the learned potential": 34, "by DFT": 3}, "in_ωB97X-D3(BJ)": {"parts": [{"part": "Sn", "count": 1, "Hirshfeld_charge_e": 0.61, "Hirshfeld_spin": 0.16}, {"part": "Et", "count": 3, "distances_Å": {"Sn–C": 2.119}, "Hirshfeld_charge_e": 0.02, "Hirshfeld_spin": 0.03}, {"part": "Et", "count": 1, "distances_Å": {"Sn–C": 2.483}, "Hirshfeld_charge_e": 0.32, "Hirshfeld_spin": 0.74}], "angles_degrees": {"C–Sn–C": [96, 98, 118, 119]}, "zero_point_energy_eV": 7.061, "atoms_Å": "Sn 0.000 0.000 0.000; C -1.692 -1.881 -1.752; C -1.425 -1.542 -0.284; H -2.494 -2.631 -1.838; H -2.009 -0.997 -2.329; H -0.803 -2.304 -2.247; H -2.342 -1.173 0.209; H -1.100 -2.420 0.294; C 1.046 2.707 -0.992; C -0.128 1.747 -1.193; H 2.005 2.259 -1.299; H 1.145 3.021 0.059; H 0.910 3.619 -1.594; H -0.237 1.437 -2.244; H -1.086 2.220 -0.913; C 2.155 -2.335 -0.634; C 1.863 -1.030 -1.277; H 2.509 -2.232 0.403; H 2.984 -2.809 -1.201; H 1.308 -3.036 -0.681; H 2.549 -0.188 -1.113; H 1.318 -1.015 -2.231; C 0.653 -1.055 2.802; C 0.955 0.135 1.888; H 0.997 -2.008 2.370; H 1.156 -0.937 3.774; H -0.426 -1.154 3.002; H 2.036 0.258 1.711; H 0.613 1.085 2.334"}}], "run_times": ["ωB97X-D3(BJ) relaxations of a neutral species, with its vibrations, and its single points in four functionals and with spin–orbit coupling, and its ions at that structure, its Hartree–Fock orbitals and its dipole in small fields, in PySCF (29 atoms): 1,446 s on 16 vCPUs (AMD EPYC).", "CCSD(T) in a quadruple-zeta basis, in PySCF (29 atoms): 3,115 s on 60 vCPUs (Intel Xeon).", "CCSD(T) in a quadruple-zeta basis, in PySCF, with no result as it ran out of memory, 2 runs: 565 to 638 s each on 60 vCPUs (AMD EPYC, Intel Xeon).", "CCSD(T) in a quadruple-zeta basis, in PySCF, with no result as it passed its time limit, 2 runs: 21,604 s each on 60 vCPUs (Intel Xeon).", "search over the ions' shapes, conformers and spins, with the learned potential OrbMol-v2, 3 runs (7 to 29 atoms): 40 to 269 s each on 4 vCPUs (AMD EPYC).", "ωB97X-D3(BJ) relaxations of a cation, with its vibrations, and its single points in four functionals and with spin–orbit coupling, in PySCF (29 atoms): 1,936 s on 16 vCPUs (AMD EPYC).", "ωB97X-D3(BJ) relaxations of an anion, in PySCF (29 atoms): 404 s on 16 vCPUs (AMD EPYC).", "ωB97X-D3(BJ) relaxations of a neutral species, with its vibrations, and its single points in four functionals and with spin–orbit coupling, and its ions at that structure, its Hartree–Fock orbitals and its dipole in small fields, in PySCF (22 atoms): 1,460 s on 8 vCPUs (AMD EPYC).", "CCSD(T) in a quadruple-zeta basis, in PySCF, 6 runs (22 atoms): 880 to 12,487 s each on 32 vCPUs (AMD EPYC).", "ωB97X-D3(BJ) relaxations of a cation, with its vibrations, and its single points in four functionals and with spin–orbit coupling, in PySCF (22 atoms): 1,403 s on 8 vCPUs (AMD EPYC).", "ωB97X-D3(BJ) relaxations of an anion, with its vibrations, and its single points in four functionals and with spin–orbit coupling, in PySCF (22 atoms): 1,583 s on 8 vCPUs (AMD EPYC).", "ωB97X-D3(BJ) relaxations of a neutral species, with its vibrations, and its single points in four functionals and with spin–orbit coupling, and its ions at that structure, its Hartree–Fock orbitals and its dipole in small fields, in PySCF (7 atoms): 108 s on 4 vCPUs (AMD EPYC).", "CCSD(T) in a quadruple-zeta basis, in PySCF, 3 runs (7 atoms): 15 to 39 s each on 4 vCPUs (AMD EPYC).", "ωB97X-D3(BJ) relaxations of a cation, with its vibrations, and its single points in four functionals and with spin–orbit coupling, in PySCF (7 atoms): 83 s on 4 vCPUs (AMD EPYC).", "ωB97X-D3(BJ) relaxations of an anion, with its vibrations, and its single points in four functionals and with spin–orbit coupling, in PySCF (7 atoms): 101 s on 4 vCPUs (Intel Xeon)."]}